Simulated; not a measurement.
{"formula": "CuMgPu2O8", "space_group": "Cmmm", "property": "effective masses", "method": {"name": "r²SCAN without spin–orbit coupling or phonons, as the bare bands' conductivity masses, averaged over each edge's carriers at 300 K", "program": "The DFT code and BoltzTraP2 26.3.1", "known_error": "We have no test on magnets or on f bands, whose masses depend strongly on the functional."}, "notes": ["A carrier's mass is the harmonic mean over directions.", "The distance to the next band is the least at one k-point, among the states within 0.1 eV of the edge.", "The masses are averaged over magnetic domains.", "A density-of-states mass is that of one band with both spins which would hold as many carriers.", "The moments are held in their order, which a real crystal may have lost at 300 K. Another order, even of nearly the same energy, can halve or double a heavy mass.", "In reality an actinide's 5f bands are much changed by spin–orbit coupling and by correlation, which are left out, so the figures for any edge that is made of them are only a rough guide.", "Coordinates of k are in the reciprocal axes of the conventional cell.", "The remaining notes are on the crystal's structure and ground state.", "A partly filled 5f shell has several states in r²SCAN, and a calculation can end in one that is up to 0.1 eV per atom above the lowest, with another gap and another ranking of the magnetic orders.", "r²SCAN puts the filled 5f levels of plutonium too high and the empty ones too low, so the real gap may be much wider than r²SCAN's, as it was by 1.5 to 2 eV in our tests of three dioxides.", "r²SCAN can choose the wrong magnetic order, or give one to a crystal that really has none."], "caution": "Some of these results are doubtful; see the notes after them.", "structure": {"cell": {"a": 6.472, "b": 6.465, "c": 6.937}, "sites": [["Cu", "2a", 0, 0, 0], ["Mg", "2d", 0, 0, 0.5], ["Pu", "4l", 0, 0.5, 0.2505], ["O", "4i", 0, 0.295, 0], ["O", "4j", 0, 0.3041, 0.5], ["O", "8o", 0.2072, 0, 0.253]], "relaxed_in": "r²SCAN", "starting_structure": "a calculated one from the Alexandria database"}, "values": {"electron_mass_mₑ": 1.6, "electron_masses_by_direction_mₑ": {"along a": 1.1, "along b": 1.6, "along c": 3.2}, "electron_density_of_states_mass_mₑ": 1.2, "effective_density_of_conduction_states_at_300_K_per_cm3": 3.2e+19, "conduction_bottom_at": "zone-boundary point k = (1, 0, 0)", "distance_to_the_next_conduction_band_of_its_spin_eV": 0.61, "distance_to_the_conduction_bottom_of_the_other_spin_eV": 1.23, "hole_mass_mₑ": 2.2, "hole_masses_by_direction_mₑ": {"along c": 0.85, "along a": 9.5, "along b": 10}, "hole_density_of_states_mass_mₑ": 3.6, "effective_density_of_valence_states_at_300_K_per_cm3": 1.7e+20, "valence_top_at": "near k = (0.5, 0.5, 0.4)", "distance_to_the_next_valence_band_of_its_spin_eV": 0.04, "distance_to_the_valence_top_of_the_other_spin_eV": 0.55}, "ground_state": {"method": "r²SCAN", "program": "dft", "energy_above_hull_meV_per_atom": 49, "magnetic_order": "ferrimagnetic", "kind_of_order_is_decided_in_this_method": false}, "notes_on_the_results": {"notes": ["HSE06 puts the conduction bottom at zone-boundary point k = (1, 0, 0.5), so the electrons' masses may differ from these.", "The gap of these bands, 0.14 eV, is well under HSE06's, 2.16, so their edges may be other states than the real ones, or have other shapes.", "The real crystal may be a metal, without these band edges.", "The remaining notes are on the crystal's structure and ground state.", "The ground state's moments on plutonium are the spins alone, without the orbital moments that spin–orbit coupling brings. The real moments on plutonium, and their order, may be quite different, or they may vanish.", "The magnetic order is undecided, since the lowest states are too close to rank with confidence.", "The gap depends on the order: in r²SCAN and on the same k-points, another state, with opposed spins and no net moment, has a gap that is 0.43 eV wider.", "A distortion to a lower symmetry strains the crystal by up to 0.7% and shifts atoms by up to 0.08 Å, which is averaged out in the structure that is given."]}, "run_times": {"this_property": ["r²SCAN single point with band energies, 6 runs (12 atoms, 256 k-points, spin-polarised): from 25 s (bands at 1 k-point) to 1.8 min (bands at 320 k-points) on 16 vCPUs, summing to 4.7 min.", "BoltzTraP2, band interpolation and Boltzmann transport (12 atoms, 3 bands, 613 irreducible k-points): 7 s on 4 vCPUs (AMD EPYC).", "Together these used 75 vCPU-minutes."]}}